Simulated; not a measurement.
{"formula": "Tb3Si2O6Cl5", "space_group": "C2/m", "property": "dielectric response", "method": {"name": "r²SCAN perturbation theory, at 0 K", "program": "our DFT code", "known_error": "In our tests against measurements, in r²SCAN, electronic permittivities of main-group and closed-shell compounds were typically 4% too high (65 crystals); in oxides with 4f in the core, three electronic ones were within 7%."}, "notes": ["The indices and the reflectance, at normal incidence, hold well below the gap and above the vibrations, and the polarisability is by Clausius and Mossotti's relation. A single permittivity is a mean over directions, and the single index and the reflectance follow from the mean electronic permittivity. The principal indices are listed lowest first, and the birefringence is their spread.", "Tensors have x along a and y in the plane of a and b, and a Born tensor is that of the atom at its site's listed position, with a row for each direction of the field. An element's sites are numbered in the structure's order.", "The listed frequencies are harmonic, at Γ and transverse, with each degenerate set given once, and a negative one is imaginary. Stability away from Γ wasn't calculated.", "The remaining notes are on the crystal's structure and ground state.", "Tb is calculated as trivalent, with its 4f electrons held in the core, so their moment and levels are left out. Its PAW file is pslibrary's, regenerated with an added f projector that was set by agreement with VASP.", "Tb's filled 4f level can really lie above the anions' bands, and narrow the gap greatly.", "The gap in r²SCAN is usually too narrow, unless a real 4f level lies inside it."], "caution": "Some of these results are doubtful; see the notes after them.", "values": {"static_permittivity": null, "electronic_permittivity": 3.03, "ionic_permittivity": null, "refractive_index": 1.74, "principal_refractive_indices": [1.718, 1.736, 1.771], "birefringence": 0.053, "reflectance_below_the_gap": 0.073, "electronic_polarisability_Å3_per_formula_unit": 30.2, "static_permittivity_tensor": null, "electronic_permittivity_tensor": [[2.95, 0, 0], [0, 3.14, 0], [0, 0, 3.01]], "born_charges_e": [{"site": "Tb1", "mean": 3.99, "tensor": [[3.43, 0.46, -0.01], [0.07, 4.13, -0.01], [-0.01, 0, 4.42]]}, {"site": "Tb2", "mean": 3.94, "tensor": [[3.7, 0.22, 0.01], [-0.12, 4.04, -0.09], [0.01, 0.01, 4.09]]}, {"site": "Si", "mean": 3.46, "tensor": [[3.69, -0.01, 0], [0.02, 3.3, -0.09], [0, 0.29, 3.38]]}, {"site": "O1", "mean": -2.04, "tensor": [[-1.79, 0, 0], [0, -1.19, 0], [0, 0, -3.13]]}, {"site": "O2", "mean": -1.8, "tensor": [[-1.22, 0, 0], [0, -2.95, 0], [0, 0, -1.23]]}, {"site": "O3", "mean": -2.12, "tensor": [[-2.43, -0.58, 0.25], [-0.49, -1.35, 0.1], [0.24, 0.16, -2.57]]}, {"site": "O4", "mean": -2.13, "tensor": [[-2.42, -0.59, -0.24], [-0.52, -1.38, -0.13], [-0.24, -0.18, -2.58]]}, {"site": "Cl1", "mean": -1.31, "tensor": [[-0.61, 0, 0.01], [0, -2.73, 0], [0.02, 0, -0.58]]}, {"site": "Cl2", "mean": -1.26, "tensor": [[-0.67, 0, -0.01], [0, -2.57, 0], [0, 0, -0.55]]}, {"site": "Cl3", "mean": -1.32, "tensor": [[-0.6, 0, -0.04], [0, -2.78, 0], [-0.04, 0, -0.58]]}, {"site": "Cl4", "mean": -1.29, "tensor": [[-1.8, -0.02, 0], [0.02, -0.57, -0.03], [0, -0.08, -1.49]]}], "infrared_active_frequencies_cm-1": [-111, 44, 48, 64, 69, 74, 75, 88, 90, 94, 96, 111, 114, 127, 140, 146, 157, 157, 161, 172, 173, 195, 199, 216, 216, 226, 234, 238, 246, 246, 278, 285, 381, 388, 411, 416, 478, 479, 501, 533, 623, 722, 910, 957, 969, 1019, 1109, 1132], "permittivity_that_each_adds": null, "other_optical_frequencies_cm-1": [43, 50, 54, 62, 78, 79, 81, 93, 95, 110, 119, 122, 134, 148, 155, 167, 179, 183, 194, 217, 222, 240, 244, 244, 250, 262, 264, 289, 295, 403, 414, 416, 427, 489, 489, 523, 559, 598, 806, 872, 972, 1007, 1034, 1067, 1116], "highest_polar_longitudinal_frequency_cm-1": 1152}, "structure": {"cell": {"a": 10.576, "b": 10.418, "c": 11.677, "beta": 103.21}, "sites": [["Tb", "4e", 0.25, 0.25, 0], ["Tb", "8j", 0.1669, 0.2486, 0.6694], ["Si", "8j", 0.0363, 0.1453, 0.144], ["O", "4g", 0, 0.142, 0], ["O", "4i", 0.0479, 0, 0.1935], ["O", "8j", 0.0872, 0.2187, 0.8281], ["O", "8j", 0.1744, 0.2177, 0.1718], ["Cl", "4i", 0.2233, 0, 0.6658], ["Cl", "4i", 0.3133, 0, 0.0029], ["Cl", "4i", 0.3779, 0, 0.3581], ["Cl", "8j", 0.1055, 0.2189, 0.4201]], "relaxed_in": "r²SCAN", "starting_structure": "a calculated one from the Materials Project"}, "ground_state": {"method": "r²SCAN", "program": "our DFT code", "energy_above_hull_meV_per_atom": 0, "magnetic_order_without_4f_moments": "none"}, "notes_on_the_results": {"notes": ["The static permittivity is too unsure to count as a result. A vibration at Γ is imaginary, at 111i cm⁻¹, so in r²SCAN the crystal would distort, unless zero-point motion or heat holds it. The ions' response holds only at a minimum. Moving the atoms along the vibration at 111i cm⁻¹ would lower the space group to Cm. From the electrons and the real vibrations alone, the static permittivity would be 8.55 along b, and from 7.88 to 9.44 in the plane of a and c, with a mean of 8.62. That leaves out a polar vibration that came out imaginary or at zero, so a real crystal's value may be far higher for a field along that vibration's dipole.", "The lowest optical vibration's kinetic energy is 50% Tb and 47% O, and the highest one's 84% O and 15% Si.", "By site, the lowest vibration's kinetic energy is 46% Tb1 and 36% O1.", "The structure's symmetry forbids piezoelectricity."]}, "run_times": {"this_property": ["Our DFT code, r²SCAN DFPT Γ-point phonons, permittivity and Born charges with their ground state (32 atoms, 18 k-points, 4×4×4 k-mesh for the field's response in a reduced basis): 28 min on 16 vCPUs (Intel Xeon)."]}}